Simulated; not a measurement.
{"material": "amorphous Si₀.₆Pr₀.₄O₁.₈ on GaN", "family": "amorphous insulators on GaN and silicon carbide", "design": {"channel": "GaN", "host": "Si", "guest": "Pr", "share": 0.4, "nitrogen": 0}, "what": "one cell of amorphous Si₀.₆Pr₀.₄O₁.₈", "formula": "Pr16O72Si24", "method": "Quenched from the melt with the learned potential PET-MAD, which also gave the vibrations, and relaxed with its cell in r²SCAN (our DFT code). The gap with vibrations is from one snapshot, so its difference from the gap at rest is noisy. A gap is at Γ. It passes over one filled level for every 20 anions, and up to as many empty ones that are spread over fewer than ten atoms. The optical permittivity is from r²SCAN in VASP.", "check_against_measurements": {"summary": "Barriers for holes were compared with 18 photoemission values from three groups, mostly of simple oxides on GaN. A change of insulator within one group's values was 0.63 eV off, against 1.03 eV for predicting no change, but among the metal oxides alone it was hardly better than predicting no change. Barriers for electrons failed the same check (1.6 eV off, no better than no change), and oxynitrides, the interface's own dipole and the other properties are unchecked.", "properties": {"barrier for holes": {"bar": "missed, with an error in a change of 0.63 eV, where 0.5 was allowed and predicting no change gives 1.03", "least_change_taken_as_resolved": "0.65 eV"}}, "failed": {"barrier for electrons": "an error in a change of 1.63 eV, against a bar of 0.50 and 1.60 for predicting no change"}}, "known_limit": "Against 12 measured cases on GaN and SiC, ten of this method's conduction edges were within about 0.8 eV, as often high as low. MgO's was about 3 eV too low, and that of an oxide of Al and Ti 1.5 eV too high. So a change in the barrier for electrons between insulators was no better than predicting none. Where our DFT code holds a lanthanide's 4f shell in the core, it uses pslibrary's PAW files with an added f projector. That projector was set by agreement with VASP, so a repeat in VASP isn't wholly independent.", "caveats": ["The learned potential treated Pr as La. DFT has Pr with its 4f shell in the core, so the edges leave out any 4f levels.", "By our own rule, a cell is partly crystallised if its cations' strongest Bragg peak is over half a perfect crystal's. Glassy ones have 0.15 to 0.4 of it, and some lie between.", "The hybrid's gaps of these glasses can miss those of real films by about 2 eV either way. Silica's is 9.9 eV against a measured 8.9 (Afanas'ev and Stesmans, 2000), and MgO's barriers on GaN are 2.3 eV for holes and 0.1 for electrons, against a measured 1.2 and 2.8 (Supardan and colleagues, 2019)."], "quench_ps": 13.8, "partly_crystallised": false, "density_g_cm3": 4.23, "optical_permittivity_zz": 3.005, "gap_ev": {"r2scan": 4.746, "hse06": 5.798, "dielectric_dependent_pbe0": 7.324, "dielectric_dependent_pbe0_with_vibrations": 7.168}, "cations": {"Pr": {"anions_around": 6.938, "median_bond_angstrom": 2.5}, "Si": {"anions_around": 4.0, "median_bond_angstrom": 1.626}}, "largest_force_left_ev_angstrom": 0.035, "structure_from_learned_potential": {"lattice_angstrom": [[11.816, 0.0, 0.0], [0.0, 11.816, 0.0], [0.0, 0.0, 11.816]], "sites_fractional": [["O", 0.7023, 0.6106, 0.3527], ["O", 0.1706, 0.5432, 0.251], ["O", 0.3725, 0.093, 0.4947], ["Si", 0.938, 0.4705, 0.5889], ["O", 0.4497, 0.0426, 0.0177], ["Si", 0.0287, 0.2406, 0.5165], ["Si", 0.2623, 0.5585, 0.151], ["O", 0.8245, 0.9602, 0.5269], ["Si", 0.9046, 0.5942, 0.0242], ["O", 0.1595, 0.3583, 0.9467], ["O", 0.4975, 0.7896, 0.2813], ["O", 0.3806, 0.8101, 0.8918], ["O", 0.9322, 0.6185, 0.3227], ["O", 0.5372, 0.3123, 0.7865], ["O", 0.2822, 0.1734, 0.9512], ["Si", 0.4456, 0.7761, 0.5902], ["Pr", 0.7087, 0.3983, 0.8444], ["Si", 0.8245, 0.6186, 0.4068], ["O", 0.9625, 0.7052, 0.7573], ["Si", 0.3669, 0.1423, 0.0561], ["O", 0.2675, 0.4759, 0.5152], ["Pr", 0.7304, 0.7107, 0.7078], ["Pr", 0.1512, 0.717, 0.6447], ["Si", 0.3939, 0.5256, 0.5197], ["O", 0.0527, 0.5403, 0.6014], ["O", 0.8136, 0.7314, 0.4957], ["O", 0.1234, 0.776, 0.476], ["O", 0.3364, 0.6712, 0.1564], ["Pr", 0.0531, 0.8643, 0.9542], ["O", 0.8872, 0.8589, 0.3351], ["O", 0.8694, 0.5016, 0.7075], ["O", 0.7612, 0.8307, 0.1498], ["Pr", 0.0977, 0.7529, 0.3004], ["O", 0.3944, 0.6633, 0.5293], ["O", 0.8863, 0.969, 0.9238], ["O", 0.0884, 0.0751, 0.2078], ["Si", 0.7633, 0.915, 0.8912], ["O", 0.4473, 0.4883, 0.4006], ["Pr", 0.4444, 0.6126, 0.8342], ["O", 0.1639, 0.2686, 0.5106], ["O", 0.8533, 0.5053, 0.4878], ["Pr", 0.5319, 0.105, 0.8365], ["O", 0.1341, 0.3011, 0.2013], ["O", 0.673, 0.8826, 0.385], ["O", 0.5416, 0.7429, 0.6786], ["Si", 0.1019, 0.4778, 0.9736], ["Si", 0.2007, 0.0013, 0.1735], ["Pr", 0.2823, 0.3469, 0.349], ["Pr", 0.4071, 0.8536, 0.1038], ["O", 0.8542, 0.5619, 0.8993], ["O", 0.7585, 0.9011, 0.7558], ["O", 0.437, 0.2601, 0.0697], ["Si", 0.3195, 0.8844, 0.794], ["O", 0.066, 0.1734, 0.0109], ["Si", 0.4549, 0.3947, 0.0793], ["Si", 0.9468, 0.5783, 0.7974], ["O", 0.2707, 0.5783, 0.7463], ["O", 0.3508, 0.2747, 0.6753], ["O", 0.7653, 0.21, 0.539], ["O", 0.2971, 0.1037, 0.1673], ["O", 0.0189, 0.1206, 0.5789], ["O", 0.0596, 0.5136, 0.845], ["O", 0.7733, 0.3825, 0.2607], ["O", 0.4846, 0.8641, 0.4956], ["Si", 0.4726, 0.3363, 0.6686], ["Pr", 0.9701, 0.4208, 0.2664], ["O", 0.777, 0.2073, 0.8341], ["O", 0.6702, 0.0012, 0.9401], ["O", 0.236, 0.9006, 0.2562], ["O", 0.3536, 0.4493, 0.1617], ["O", 0.967, 0.2629, 0.3969], ["Si", 0.7975, 0.8626, 0.4409], ["O", 0.1813, 0.878, 0.793], ["Pr", 0.8415, 0.0832, 0.6801], ["O", 0.9989, 0.6871, 0.0095], ["Si", 0.7129, 0.7364, 0.0646], ["O", 0.9295, 0.236, 0.1684], ["O", 0.4222, 0.2267, 0.3246], ["Si", 0.159, 0.2218, 0.9188], ["O", 0.5699, 0.4115, 0.1589], ["O", 0.6223, 0.098, 0.6623], ["O", 0.9895, 0.8651, 0.1489], ["O", 0.7468, 0.7821, 0.9358], ["Si", 0.5361, 0.884, 0.3696], ["O", 0.9854, 0.4793, 0.0555], ["O", 0.6795, 0.2066, 0.1725], ["Pr", 0.1948, 0.4096, 0.6892], ["O", 0.5942, 0.1307, 0.4341], ["Si", 0.693, 0.3421, 0.1575], ["O", 0.2003, 0.5543, 0.0263], ["O", 0.5811, 0.7114, 0.0751], ["O", 0.8341, 0.0293, 0.1971], ["O", 0.3396, 0.8245, 0.6648], ["O", 0.7906, 0.6211, 0.0939], ["Si", 0.4592, 0.1158, 0.3919], ["Pr", 0.539, 0.5988, 0.2611], ["Si", 0.6326, 0.1829, 0.5565], ["Pr", 0.2404, 0.1039, 0.6296], ["O", 0.4824, 0.9998, 0.3161], ["Pr", 0.7933, 0.1675, 0.3347], ["O", 0.4538, 0.4726, 0.6372], ["O", 0.7457, 0.3577, 0.0313], ["O", 0.4663, 0.4659, 0.9669], ["O", 0.5544, 0.2951, 0.5674], ["O", 0.1356, 0.2071, 0.7872], ["Si", 0.8697, 0.8992, 0.2022], ["Pr", 0.81, 0.147, 0.0206], ["O", 0.6352, 0.5731, 0.7961], ["O", 0.9723, 0.3387, 0.6025], ["Si", 0.0594, 0.1978, 0.152], ["O", 0.2055, 0.9432, 0.0479], ["O", 0.3654, 0.0118, 0.773]]}, "structure_after_r2scan": {"lattice_angstrom": [[11.58, -0.01, 0.112], [-0.01, 11.618, 0.334], [0.112, 0.334, 11.918]], "sites_fractional": [["O", 0.705, 0.6008, 0.3467], ["O", 0.1737, 0.5339, 0.2414], ["O", 0.3583, 0.1314, 0.4546], ["Si", 0.9217, 0.4585, 0.6014], ["O", 0.4524, 0.0364, 0.0073], ["Si", 0.0218, 0.2333, 0.5187], ["Si", 0.2677, 0.551, 0.1396], ["O", 0.7987, 0.9193, 0.5746], ["Si", 0.9114, 0.5969, 0.0222], ["O", 0.1586, 0.3625, 0.9267], ["O", 0.4962, 0.7904, 0.2863], ["O", 0.3855, 0.8021, 0.8863], ["O", 0.9426, 0.6085, 0.3403], ["O", 0.5274, 0.3075, 0.7769], ["O", 0.2907, 0.1814, 0.9477], ["Si", 0.4203, 0.7827, 0.58], ["Pr", 0.6818, 0.4088, 0.8531], ["Si", 0.8222, 0.6095, 0.4114], ["O", 0.9239, 0.6974, 0.7389], ["Si", 0.3784, 0.1424, 0.0478], ["O", 0.2534, 0.4754, 0.5098], ["Pr", 0.7204, 0.747, 0.695], ["Pr", 0.1288, 0.7126, 0.6643], ["Si", 0.3803, 0.5296, 0.5131], ["O", 0.0367, 0.5334, 0.6095], ["O", 0.8065, 0.7265, 0.4871], ["O", 0.123, 0.7747, 0.4902], ["O", 0.3437, 0.6646, 0.1501], ["Pr", 0.0494, 0.8811, 0.9764], ["O", 0.8757, 0.9188, 0.3608], ["O", 0.858, 0.4728, 0.7264], ["O", 0.7714, 0.8159, 0.2011], ["Pr", 0.1265, 0.7335, 0.3178], ["O", 0.3776, 0.6694, 0.5176], ["O", 0.8936, 0.9914, 0.8954], ["O", 0.0984, 0.0676, 0.213], ["Si", 0.766, 0.9296, 0.9157], ["O", 0.4354, 0.4903, 0.396], ["Pr", 0.4379, 0.6145, 0.8178], ["O", 0.1583, 0.2667, 0.5159], ["O", 0.8325, 0.4997, 0.5065], ["Pr", 0.555, 0.0971, 0.8339], ["O", 0.1465, 0.2968, 0.202], ["O", 0.6572, 0.8891, 0.4059], ["O", 0.5244, 0.7497, 0.6601], ["Si", 0.1068, 0.4841, 0.9609], ["Si", 0.2146, 0.996, 0.1793], ["Pr", 0.2873, 0.3347, 0.3542], ["Pr", 0.4201, 0.8495, 0.1007], ["O", 0.8427, 0.5618, 0.9106], ["O", 0.7107, 0.9172, 0.7936], ["O", 0.4601, 0.2564, 0.0526], ["Si", 0.3129, 0.8815, 0.7957], ["O", 0.0724, 0.1721, 0.0139], ["Si", 0.4679, 0.392, 0.0738], ["Si", 0.9232, 0.5712, 0.7975], ["O", 0.2632, 0.5728, 0.7378], ["O", 0.3474, 0.273, 0.6553], ["O", 0.7721, 0.1945, 0.5235], ["O", 0.3087, 0.1038, 0.1627], ["O", 0.0136, 0.107, 0.5814], ["O", 0.0518, 0.5276, 0.8391], ["O", 0.7808, 0.3754, 0.2594], ["O", 0.4459, 0.8829, 0.485], ["Si", 0.4719, 0.3353, 0.6558], ["Pr", 0.9785, 0.4205, 0.2607], ["O", 0.7463, 0.2015, 0.83], ["O", 0.6826, 0.0118, 0.9828], ["O", 0.2554, 0.892, 0.2617], ["O", 0.3586, 0.4401, 0.1491], ["O", 0.9707, 0.2603, 0.3954], ["Si", 0.7845, 0.8653, 0.4562], ["O", 0.1723, 0.8708, 0.8136], ["Pr", 0.8314, 0.0814, 0.6857], ["O", 0.007, 0.6915, 0.9929], ["Si", 0.7347, 0.7414, 0.0975], ["O", 0.9387, 0.2358, 0.1708], ["O", 0.4455, 0.2484, 0.2871], ["Si", 0.1636, 0.2219, 0.914], ["O", 0.5786, 0.4144, 0.1563], ["O", 0.6151, 0.0926, 0.6476], ["O", 0.0018, 0.8406, 0.1862], ["O", 0.7883, 0.8041, 0.9804], ["Si", 0.5222, 0.8907, 0.3681], ["O", 0.9948, 0.4795, 0.0523], ["O", 0.6885, 0.2012, 0.172], ["Pr", 0.183, 0.4021, 0.6844], ["O", 0.5955, 0.1384, 0.42], ["Si", 0.7015, 0.3402, 0.1573], ["O", 0.2118, 0.553, 0.0131], ["O", 0.5991, 0.7204, 0.0905], ["O", 0.8597, 0.0233, 0.1664], ["O", 0.3165, 0.8237, 0.6655], ["O", 0.8108, 0.62, 0.1125], ["Si", 0.4651, 0.1338, 0.3632], ["Pr", 0.5402, 0.5944, 0.2596], ["Si", 0.6338, 0.182, 0.5414], ["Pr", 0.2462, 0.104, 0.6197], ["O", 0.4853, 0.011, 0.3015], ["Pr", 0.8075, 0.156, 0.3232], ["O", 0.4504, 0.4754, 0.6259], ["O", 0.7543, 0.3596, 0.0299], ["O", 0.4903, 0.4669, 0.9587], ["O", 0.5618, 0.3, 0.5575], ["O", 0.1379, 0.2016, 0.7859], ["Si", 0.8822, 0.8987, 0.2233], ["Pr", 0.821, 0.1601, 0.0157], ["O", 0.6357, 0.5899, 0.7866], ["O", 0.9605, 0.3242, 0.6063], ["Si", 0.0704, 0.1948, 0.1544], ["O", 0.2151, 0.9394, 0.057], ["O", 0.3628, 0.01, 0.7667]]}, "run_times": ["r²SCAN and HSE06 on the channel's crystal in our DFT code (4 atoms): 11 s on 16 vCPUs (Intel Xeon).", "melt, quench and vibrations of the glass with PET-MAD, 6 runs (112 atoms): 1,250 to 3,687 s each on 4 vCPUs (AMD EPYC, Intel Xeon).", "r²SCAN relaxation of the glass in our DFT code, 6 runs (112 atoms): 266 to 708 s each on 16 vCPUs (Intel Xeon).", "levels of the glass in our DFT code, once with HSE06 and twice with dielectric-dependent PBE0, 6 runs (112 atoms): 241 to 460 s each on 16 vCPUs (AMD EPYC, Intel Xeon).", "melt and quench of the insulator on the channel with PET-MAD, 10 runs (289 atoms): 926 to 1,959 s each on 16 vCPUs (AMD EPYC, Intel Xeon).", "r²SCAN relaxation of the stack in our DFT code, 10 runs (379 atoms): 460 to 1,160 s each on 16 vCPUs (AMD EPYC, Intel Xeon)."]}